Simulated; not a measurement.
{"formula": "Sr2Ca4Bi3F2", "space_group": "I4/mmm", "property": "Bader charges", "method": {"name": "r²SCAN+rVV10, with Bader's analysis of the density", "program": "our DFT code", "known_error": "In our tests on over 100 crystals, our DFT code's and VASP's mean charges of an element differed by 0.01 e in the median, and by about 0.3 e at most, in perchlorates, where our DFT code's match a calculation with all the electrons."}, "notes": ["Sites are numbered by element in the order of the structure's list, and are given only where an element's atoms differ by 0.05 e or more.", "A Bader charge is not an oxidation state: in a salt it's usually smaller, and in an alloy it also counts how the atoms share the space.", "Our own script averages the atoms' charges, and gives any maximum of the density on a bond between two like atoms of a non-metal or metalloid to those atoms.", "Electrons between the atoms, as in an electride, count as an atom's unless the density has a maximum there.", "The values leave out spin–orbit coupling."], "structure": {"cell": {"a": 4.863, "c": 25.893}, "sites": [["Sr", "4e", 0, 0, 0.3022], ["Ca", "8g", 0, 0.5, 0.0799], ["Bi", "2a", 0, 0, 0], ["Bi", "4e", 0, 0, 0.1697], ["F", "4e", 0, 0, 0.4056]], "relaxed_in": "r²SCAN+rVV10", "starting_structure": "a calculated one from the Alexandria database"}, "values": {"mean_charges_e": {"Sr": 1.39, "Ca": 1.38, "Bi": -2.14, "F": -0.93}, "charges_of_unlike_sites_e": {"Bi1": -2.21, "Bi2": -2.11}, "mean_basin_volumes_Å3": {"Sr": 22.2, "Ca": 14.8, "Bi": 57.1, "F": 15.6}}, "ground_state": {"method": "r²SCAN+rVV10", "program": "our DFT code", "energy_above_hull_meV_per_atom": 78, "magnetic_order": "none"}, "run_times": {"this_property": ["Our DFT code, r²SCAN+rVV10 single point with Bader charges (11 atoms, 288 k-points): 50 s on 4 vCPUs (Intel Xeon)."]}}